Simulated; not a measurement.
{"formula": "MgS", "space_group": "R3m", "property": "second-order optical susceptibility", "method": {"name": "r²SCAN perturbation theory to third order, for the electrons at low frequency with the ions held", "program": "The DFT code for the response for the crystal's structure, with our own scripts for the figures over directions", "known_error": "In our tests on 17 crystals with gaps over 1.5 eV in r²SCAN, a main entry was typically 15% from the one measured with infrared light and at worst 3 times it, in NaNO₂, and small entries were far rougher."}, "notes": ["The response has local fields but no excitons, and keeps r²SCAN's own gap, which is about 4.1 eV on its k-mesh, though a mesh can miss the band edges.", "d is half of χ⁽²⁾, in Voigt's notation with x along a and z along c. Symmetry, and Kleinman's at low frequency, gives the entries that aren't listed, and all change sign in the inverted crystal.", "A powder's d is Kurtz and Perry's root mean square over orientations, which ignores phase matching. The largest d is a size, without its sign.", "Miller's ratio is the powder's d over the cube of the mean linear susceptibility.", "The remaining notes are on the crystal's structure and ground state.", "The gap in r²SCAN is typically 20 to 30% too narrow, by our tests."], "structure": {"cell": {"a": 4.022, "c": 48.572}, "sites": [["Mg", "3a", 0, 0, 0], ["Mg", "3a", 0, 0, 0.1332], ["Mg", "3a", 0, 0, 0.2663], ["Mg", "3a", 0, 0, 0.3999], ["Mg", "3a", 0, 0, 0.5331], ["S", "3a", 0, 0, 0.0505], ["S", "3a", 0, 0, 0.1837], ["S", "3a", 0, 0, 0.317], ["S", "3a", 0, 0, 0.4505], ["S", "3a", 0, 0, 0.5836]], "relaxed_in": "r²SCAN", "starting_structure": "a calculated one from the Alexandria database"}, "values": {"powder_d_pm_per_V": 0.68, "largest_d_with_pump_and_harmonic_polarised_alike_pm_per_V": 0.92, "light_polarised_for_that_d": "at θ = 59° from z and φ = 30° from x", "d_pm_per_V": {"d31": -0.67, "d22": 0.27, "d33": 0.03}, "refractive_indices_for_light_polarised": {"across c": 1.934, "along c": 1.951}, "miller_ratio_pm_per_V": 0.032}, "measured": ["Measured on MgS (Fm-3m): refractive index 2.271 (at 589 nm, 298 K).", "Measured on MgS (B1, Fm-3m): refractive index 2.271 (at 589 nm).", "Measured on MgS (Fm-3m): refractive index 2.268 (at 589 nm, 298 K)."], "ground_state": {"method": "r²SCAN", "program": "dft", "energy_above_hull_meV_per_atom": 24, "magnetic_order": "none"}, "notes_on_the_results": {"notes": ["The structure was relaxed with older ones.", "The remaining notes are on the crystal's structure and ground state.", "The crystal lies 24 meV per atom above another structure of this formula, a measured one (COD 9008672) in space group Fm-3m."]}, "run_times": {"this_property": ["r²SCAN DFPT Raman tensors and χ⁽²⁾ with their ground state (10 atoms, 16 k-points, further k-points of its own for the field's response): 42 s on 16 vCPUs (Intel Xeon)."]}}